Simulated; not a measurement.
{"material": "amorphous SiO₂/largely crystalline HfO₂ with an oxide layer of 50% Lu and 50% Nb", "family": "dipole layers between amorphous silica and largely crystalline hafnia", "design": {"dopant": "Nb", "codopant": "Lu", "share": 50}, "added_cations_1e14_per_cm2": {"Lu": 3.63, "Nb": 3.63}, "method": "Learned potentials made this structure. NEP89 quenched the two films, and PET-MAD relaxed them, and then, with every mass set to 25 u, melted the middle of the stack at 5000 K, held it at 3200 K for 4.5 ps, cooled it to 1400 K in 9 ps and then to 100 K, and relaxed it. r²SCAN at 500 eV (PAW, Γ point, dipole correction) then relaxed it for up to 12 steps, towards 0.12 eV/Å. Atoms tagged 0 stayed where the potentials put them, and those tagged 2 moved as one body. The undoped stacks' and crystalline oxides' values were calculated beforehand in the DFT code, with the same PAW files. A threshold shift is the vacuum step of a blank, which is the same stack with a layer of HfO₂, less this stack's.", "check_against_measurements": "This method missed its check: for six elements, differences between mean shifts were 0.32 V off, where 0.25 was allowed and predicting no change gives 0.44. That supports a large change's direction, and not its size. The other quantities are unchecked. No measured shift was compared for Lu. No measured shift was compared for Nb.", "limits": "There is no silicon channel, gate metal or fixed charge, and the layer was put at the interface by hand. The potentials have no explicit long-range electrostatics. PET-MAD's energies favour large dipoles more than r²SCAN's do, so it probably exaggerates differences between layers. The slab's free faces can set its gap. The melt's height is fixed by an assumed volume for each oxide, which the added thickness mostly repeats.", "note": "This is one small glass. Its step scatters from glass to glass by 0.6 to 1.2 V, depending on the layer, so only the mean of many is a prediction. A state's shares are as the DFT code divides it among the atoms, and another division would give other shares.", "zero_of_the_shifts": "The blank only adds HfO₂ to HfO₂, which should shift nothing, yet its vacuum step lies 0.26 ± 0.05 V from that of the stack with no layer, for an unknown cause. So the zero of these shifts is unsure by about that much, and those from the blank were mostly more negative than the measured ones.", "threshold_shift_of_all_cells_V": {"mean": 0.104, "standard_error": 0.074, "cells": 128, "mean_from_the_stack_with_no_layer": 0.369}, "r2SCAN": {"vacuum_step_hafnia_less_silica_eV": -1.732, "slab_gap_eV": 2.922, "highest_filled_state_shares": {"O": 0.93, "Si": 0.0, "Hf": 0.03, "Lu": 0.03, "Nb": 0.0}, "lowest_empty_state_shares": {"O": 0.32, "Si": 0.01, "Hf": 0.06, "Lu": 0.0, "Nb": 0.61}, "threshold_shift_V": 1.185, "largest_force_left_eV_per_angstrom": 0.1, "dopants": {"Lu": {"effective_coordination_number": 5.19, "oxygen_bond_angstrom": 2.179, "share_of_its_oxygens_on_Si": 0.19, "share_of_its_oxygens_on_Hf": 0.81}, "Nb": {"effective_coordination_number": 5.0, "oxygen_bond_angstrom": 1.941, "share_of_its_oxygens_on_Si": 0.19, "share_of_its_oxygens_on_Hf": 0.76}}, "Si_O_Si_bridges": 44, "oxygens_on_one_Si": 8, "O_O_bonds": 0}, "structure_from_the_learned_potentials": {"cell_angstrom": [10.5, 10.5, 30.0], "elements": "O O Si Si O O O O O Si O O O Si Si Si O O Si O Si O O Si O Si O Si O O O O O O O Si Si O Si O Si Si Si O O O Si Si O Si O O O O Si O O Si O O O O O O Si O O O O O Si O Hf O O O O Hf Hf Hf O O O O O Hf O Hf O Hf O O O O Hf Hf O O Hf O O O Hf Hf Hf O O O O Hf O O Hf O O Hf Hf O O O O O O O O Hf O Hf O O O O Hf O O O Hf Hf O Hf O O Hf O Lu O Nb Nb O Lu Lu O Nb O O O O O O O Nb O O O Lu O O O", "tags": "010111000101001111101011001110110110000000100001010000011011101101010011221212221111212121112222121211121222112221121122122111121112122122211212111111111111111111111111", "positions_angstrom": [[4.548, 9.423, 6.498], [9.831, 3.46, 9.573], [1.286, 8.733, 9.107], [0.4, 2.33, 10.063], [2.657, 2.539, 13.327], [3.554, 1.6, 11.033], [8.358, 1.677, 8.668], [8.595, 7.397, 7.961], [8.01, 4.345, 7.773], [4.883, 5.631, 10.246], [7.079, 8.586, 6.008], [10.352, 1.089, 10.954], [4.397, 6.359, 8.884], [4.321, 5.8, 7.388], [2.323, 7.34, 15.159], [3.136, 1.149, 12.568], [8.841, 8.683, 10.172], [5.05, 5.278, 13.486], [0.416, 4.737, 14.997], [0.946, 1.65, 8.65], [9.382, 7.373, 9.365], [2.76, 8.645, 8.419], [5.937, 1.528, 9.909], [1.703, 3.64, 12.617], [8.089, 6.135, 5.782], [7.242, 4.876, 6.428], [8.978, 6.087, 10.261], [4.492, 2.349, 9.948], [5.603, 2.754, 12.477], [6.336, 0.711, 5.526], [6.434, 5.967, 10.565], [4.086, 6.466, 11.381], [6.229, 2.314, 7.565], [1.358, 6.048, 15.043], [2.488, 5.03, 12.646], [0.662, 1.818, 7.039], [0.393, 9.435, 6.432], [3.767, 2.085, 8.5], [6.037, 2.273, 5.968], [2.039, 2.406, 6.463], [8.977, 3.139, 8.237], [6.831, 1.205, 8.566], [0.591, 10.305, 11.637], [0.237, 0.528, 6.133], [6.647, 10.227, 7.945], [4.456, 2.57, 5.827], [3.451, 2.866, 7.082], [8.531, 8.936, 11.759], [1.895, 8.942, 5.99], [3.731, 6.013, 12.882], [9.952, 2.892, 6.954], [6.951, 3.549, 5.456], [3.434, 4.455, 7.364], [9.718, 8.455, 5.839], [8.378, 7.651, 6.374], [4.658, 3.996, 10.168], [1.318, 3.207, 11.102], [3.227, 8.516, 6.845], [9.981, 9.388, 12.384], [1.68, 8.795, 15.391], [1.755, 0.288, 12.614], [3.613, 6.975, 6.518], [1.474, 8.589, 18.534], [6.751, 4.199, 15.306], [6.135, 9.835, 6.447], [4.759, 6.202, 18.216], [0.512, 7.299, 9.283], [8.05, 7.438, 12.339], [0.296, 9.447, 8.045], [5.799, 5.492, 6.822], [7.823, 6.117, 11.375], [1.384, 9.473, 10.501], [1.563, 0.039, 23.014], [5.397, 8.793, 22.535], [1.019, 0.543, 16.998], [0.194, 0.043, 24.487], [1.426, 7.03, 20.824], [9.4, 1.789, 24.115], [1.562, 7.039, 23.013], [9.4, 8.787, 24.117], [9.051, 4.442, 19.511], [6.55, 8.878, 17.61], [1.091, 0.055, 20.856], [7.746, 0.932, 17.576], [5.443, 7.042, 24.493], [5.365, 5.383, 20.304], [8.254, 0.039, 24.543], [9.613, 4.977, 17.62], [2.674, 1.789, 22.731], [7.524, 2.714, 19.038], [3.942, 3.883, 20.257], [3.523, 1.026, 17.171], [0.195, 7.042, 24.488], [8.254, 3.54, 24.542], [4.147, 8.788, 24.118], [6.811, 7.039, 23.019], [9.478, 5.356, 15.464], [0.147, 5.295, 22.53], [0.331, 8.754, 20.213], [7.922, 1.789, 22.731], [4.067, 6.988, 20.553], [9.036, 8.93, 15.92], [5.423, 4.527, 16.908], [1.562, 3.539, 23.014], [2.488, 9.604, 17.055], [8.254, 7.038, 24.544], [5.443, 0.041, 24.492], [7.923, 5.29, 22.73], [6.365, 4.453, 18.627], [0.383, 1.885, 20.413], [7.925, 8.788, 22.731], [5.443, 3.541, 24.493], [4.146, 5.288, 24.119], [6.715, 6.828, 20.824], [5.793, 1.51, 19.101], [4.147, 1.788, 24.12], [5.662, 0.489, 17.174], [1.572, 2.469, 18.783], [0.148, 8.793, 22.531], [5.396, 5.294, 22.536], [3.112, 7.196, 16.604], [0.194, 3.54, 24.486], [3.002, 3.54, 24.542], [6.515, 9.611, 20.36], [1.033, 3.678, 20.976], [4.704, 2.119, 20.61], [6.527, 3.39, 20.891], [6.812, 0.038, 23.02], [3.848, 0.296, 20.731], [9.449, 9.511, 18.942], [3.492, 3.772, 16.948], [3.002, 0.039, 24.542], [10.459, 5.476, 20.49], [0.147, 1.794, 22.529], [2.676, 8.789, 22.727], [8.477, 6.586, 17.647], [9.399, 5.289, 24.116], [6.811, 3.54, 23.019], [5.396, 1.794, 22.535], [9.493, 10.408, 17.034], [9.063, 1.776, 19.894], [3.001, 7.039, 24.541], [4.683, 9.024, 20.551], [2.674, 5.289, 22.729], [7.764, 8.112, 19.41], [0.421, 3.941, 13.596], [7.718, 2.235, 15.754], [5.102, 7.832, 17.035], [4.473, 9.411, 16.15], [8.186, 7.105, 15.65], [6.289, 0.776, 13.169], [9.444, 7.256, 20.419], [2.158, 2.445, 17.11], [6.049, 6.601, 15.958], [3.312, 7.226, 13.871], [8.446, 3.368, 17.262], [0.774, 3.715, 16.254], [4.288, 0.364, 13.294], [7.683, 2.43, 13.831], [5.883, 2.524, 16.816], [6.516, 4.006, 13.373], [7.886, 4.881, 12.415], [4.01, 8.819, 18.569], [0.804, 5.565, 18.61], [2.664, 6.779, 18.912], [6.547, 0.634, 15.336], [7.394, 9.973, 12.064], [9.343, 1.399, 15.635]]}, "structure_after_r2SCAN": {"cell_angstrom": [10.5, 10.5, 30.0], "elements": "O O Si Si O O O O O Si O O O Si Si Si O O Si O Si O O Si O Si O Si O O O O O O O Si Si O Si O Si Si Si O O O Si Si O Si O O O O Si O O Si O O O O O O Si O O O O O Si O Hf O O O O Hf Hf Hf O O O O O Hf O Hf O Hf O O O O Hf Hf O O Hf O O O Hf Hf Hf O O O O Hf O O Hf O O Hf Hf O O O O O O O O Hf O Hf O O O O Hf O O O Hf Hf O Hf O O Hf O Lu O Nb Nb O Lu Lu O Nb O O O O O O O Nb O O O Lu O O O", "tags": "010111000101001111101011001110110110000000100001010000011011101101010011221212221111212121112222121211121222112221121122122111121112122122211212111111111111111111111111", "positions_angstrom": [[4.548, 9.423, 6.498], [9.829, 3.441, 9.58], [1.286, 8.733, 9.107], [0.383, 2.297, 10.065], [2.72, 2.46, 13.323], [3.56, 1.531, 11.024], [8.358, 1.677, 8.668], [8.595, 7.397, 7.961], [8.01, 4.345, 7.773], [4.909, 5.592, 10.228], [7.079, 8.586, 6.008], [10.301, 1.054, 10.935], [4.397, 6.359, 8.884], [4.321, 5.8, 7.388], [2.419, 7.121, 15.2], [3.127, 1.062, 12.548], [8.833, 8.608, 10.178], [5.152, 5.09, 13.468], [0.509, 4.532, 15.031], [0.946, 1.65, 8.65], [9.388, 7.323, 9.355], [2.76, 8.645, 8.419], [5.936, 1.511, 9.903], [1.758, 3.55, 12.608], [8.089, 6.135, 5.782], [7.242, 4.876, 6.428], [9.013, 6.002, 10.208], [4.487, 2.315, 9.954], [5.644, 2.587, 12.493], [6.336, 0.711, 5.526], [6.479, 5.876, 10.501], [4.174, 6.405, 11.42], [6.229, 2.314, 7.565], [1.465, 5.828, 15.082], [2.561, 4.931, 12.632], [0.662, 1.818, 7.039], [0.393, 9.435, 6.432], [3.767, 2.085, 8.5], [6.037, 2.273, 5.968], [2.039, 2.406, 6.463], [8.977, 3.139, 8.237], [6.831, 1.205, 8.566], [0.544, 10.278, 11.634], [0.237, 0.528, 6.133], [6.647, 10.227, 7.945], [4.456, 2.57, 5.827], [3.451, 2.866, 7.082], [8.526, 8.799, 11.765], [1.895, 8.942, 5.99], [3.839, 5.861, 12.894], [9.952, 2.892, 6.954], [6.951, 3.549, 5.456], [3.434, 4.455, 7.364], [9.718, 8.455, 5.839], [8.378, 7.651, 6.374], [4.648, 3.961, 10.181], [1.338, 3.13, 11.102], [3.227, 8.516, 6.845], [9.947, 9.342, 12.381], [1.777, 8.577, 15.423], [1.702, 0.276, 12.613], [3.613, 6.975, 6.518], [1.602, 8.326, 18.59], [6.858, 3.956, 15.304], [6.135, 9.835, 6.447], [4.818, 5.899, 18.242], [0.512, 7.299, 9.283], [8.108, 7.277, 12.312], [0.296, 9.447, 8.045], [5.799, 5.492, 6.822], [7.862, 5.975, 11.327], [1.367, 9.465, 10.504], [1.676, -0.251, 23.038], [5.511, 8.503, 22.559], [1.111, 0.284, 17.046], [0.307, -0.247, 24.511], [1.529, 6.74, 20.851], [9.513, 1.499, 24.138], [1.675, 6.749, 23.037], [9.513, 8.497, 24.141], [9.155, 4.16, 19.527], [6.678, 8.561, 17.609], [1.196, -0.229, 20.883], [7.835, 0.651, 17.567], [5.556, 6.752, 24.517], [5.47, 5.107, 20.32], [8.368, -0.251, 24.566], [9.716, 4.695, 17.649], [2.788, 1.499, 22.754], [7.629, 2.438, 19.028], [4.066, 3.591, 20.311], [3.622, 0.754, 17.182], [0.308, 6.752, 24.512], [8.367, 3.25, 24.565], [4.26, 8.498, 24.142], [6.924, 6.749, 23.043], [9.572, 5.143, 15.506], [0.26, 5.005, 22.554], [0.434, 8.477, 20.242], [8.036, 1.499, 22.755], [4.173, 6.701, 20.581], [9.139, 8.682, 15.964], [5.53, 4.264, 16.928], [1.675, 3.249, 23.037], [2.588, 9.345, 17.092], [8.367, 6.748, 24.568], [5.556, -0.249, 24.516], [8.036, 5.0, 22.754], [6.489, 4.196, 18.64], [0.504, 1.6, 20.423], [8.038, 8.498, 22.755], [5.556, 3.251, 24.517], [4.26, 4.999, 24.143], [6.824, 6.543, 20.846], [5.89, 1.226, 19.092], [4.26, 1.498, 24.144], [5.764, 0.22, 17.189], [1.709, 2.196, 18.802], [0.261, 8.504, 22.554], [5.51, 5.004, 22.56], [3.181, 6.967, 16.658], [0.307, 3.25, 24.51], [3.115, 3.25, 24.565], [6.633, 9.328, 20.377], [1.128, 3.388, 20.999], [4.838, 1.825, 20.627], [6.653, 3.073, 20.903], [6.925, -0.252, 23.044], [3.977, 0.002, 20.781], [9.557, 9.232, 18.966], [3.594, 3.493, 16.964], [3.116, -0.251, 24.566], [10.556, 5.19, 20.519], [0.26, 1.504, 22.552], [2.789, 8.5, 22.751], [8.589, 6.319, 17.711], [9.512, 4.999, 24.139], [6.924, 3.25, 23.043], [5.509, 1.504, 22.559], [9.59, 10.16, 17.061], [9.204, 1.499, 19.842], [3.114, 6.749, 24.564], [4.808, 8.734, 20.581], [2.788, 5.0, 22.753], [7.892, 7.822, 19.415], [0.475, 3.813, 13.595], [7.805, 1.978, 15.734], [5.178, 7.559, 17.086], [4.575, 9.136, 16.178], [8.246, 6.864, 15.745], [6.268, 0.589, 13.184], [9.552, 6.974, 20.458], [2.265, 2.178, 17.117], [6.113, 6.294, 16.025], [3.447, 7.03, 13.948], [8.557, 3.092, 17.258], [0.872, 3.484, 16.265], [4.244, 0.226, 13.277], [7.753, 2.199, 13.81], [6.019, 2.274, 16.852], [6.613, 3.809, 13.36], [7.925, 4.702, 12.325], [4.145, 8.557, 18.602], [0.899, 5.286, 18.638], [2.746, 6.49, 18.946], [6.591, 0.395, 15.331], [7.327, 9.764, 12.064], [9.426, 1.138, 15.626]]}, "run_times": ["melt and quench of 2 cells with the learned potential PET-MAD, 64 runs (168 atoms): 2,389 to 7,216 s each on 4 vCPUs (AMD EPYC, Intel Xeon).", "r²SCAN relaxation, 128 runs (168 atoms): 129 to 948 s each on 16 vCPUs (AMD EPYC, Intel Xeon).", "HSE06 single point, 4 runs (168 atoms): 418 to 875 s each on 16 vCPUs (AMD EPYC, Intel Xeon)."]}